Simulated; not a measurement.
{"formula": "AuIn5Se8", "space_group": "P-42m", "property": "Bader charges", "method": {"name": "r²SCAN+rVV10, with Bader's analysis of the density", "program": "our DFT code", "known_error": "In our tests on over 100 crystals, our DFT code's and VASP's mean charges of an element differed by 0.01 e in the median, and by about 0.3 e at most, in perchlorates, where our DFT code's match a calculation with all the electrons."}, "notes": ["Sites are numbered by element in the order of the structure's list, and are given only where an element's atoms differ by 0.05 e or more.", "A Bader charge is not an oxidation state: in a salt it's usually smaller, and in an alloy it also counts how the atoms share the space.", "Our own script averages the atoms' charges, and gives any maximum of the density on a bond between two like atoms of a non-metal or metalloid to those atoms.", "The values leave out spin–orbit coupling."], "caution": "The crystal's structure or ground state is in some doubt; see the notes after the results.", "values": {"mean_charges_e": {"Au": -0.02, "In": 1.11, "Se": -0.69}, "charges_of_unlike_sites_e": {"Se1": -0.77, "Se2": -0.61}, "mean_basin_volumes_Å3": {"Au": 27.2, "In": 21.0, "Se": 32.4}}, "structure": {"cell": {"a": 5.794, "c": 11.662}, "sites": [["Au", "1a", 0, 0, 0], ["In", "1b", 0.5, 0.5, 0.5], ["In", "4m", 0, 0.5, 0.2433], ["Se", "4n", 0.2245, 0.2245, 0.3875], ["Se", "4n", 0.2757, 0.2757, 0.8876]], "relaxed_in": "r²SCAN+rVV10", "starting_structure": "a calculated one, made by putting other elements into a structure from the Materials Project or the Crystallography Open Database and relaxing it with the learned potential PET-OMat"}, "ground_state": {"method": "r²SCAN+rVV10", "program": "our DFT code", "energy_above_hull_meV_per_atom": 26, "magnetic_order": "none"}, "notes_on_the_results": {"notes": ["The remaining notes are on the crystal's structure and ground state.", "In r²SCAN+rVV10, a gap as narrow as this crystal's is often half the real one, or less."]}, "run_times": {"this_property": ["Our DFT code, r²SCAN+rVV10 single point with Bader charges (14 atoms, 100 k-points): 48 s on 4 vCPUs (AMD EPYC)."]}}